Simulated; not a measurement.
{"formula": "LiTl3V2Cl9", "space_group": "C2/m", "property": "magnetic ordering temperature, exchange couplings and magnons", "method": {"name": "r²SCAN+U (U = 1 eV on V) fit to collinear orders' energies, with a classical Monte Carlo", "program": "The DFT code and UppASD 6.0.2", "known_error": "On oxides and fluorides with a U it was mostly too low, and came within a quarter of the measured ordering temperature for 7 of 9 in our first test but only 1 of 11 in a second, where it gave 0.1 to 2 times the measured one, and it was far too high for a ferromagnetic iodide."}, "notes": ["These values belong to the calculated collinear order, which may well not be the real one, and another order would have others.", "The couplings are from the energies of collinear orders, with the relaxed crystal held. 20 runs were made, in cells of up to 60 atoms. The k-meshes have 12 to 24 points.", "The model leaves out anisotropy, which can hold a collinear order against a small gain.", "The Curie–Weiss temperature is much rougher than an ordering temperature, and can have the wrong sign where couplings compete.", "A coupling's neighbours are the number of such pairs that an atom of its first site has, on average.", "With the same couplings, quantum spins S would have mean-field and Curie–Weiss temperatures (S + 1)/S times as large as these classical ones.", "With a U the couplings and magnons may still be too strong. Classical spins order too low, which can hide that in the temperature.", "The values leave out spin–orbit coupling.", "The remaining notes are on the crystal's structure and ground state.", "In our tests on five chlorides and bromides, the gap in r²SCAN with a U was up to 1.5 eV too narrow.", "r²SCAN+U can choose the wrong magnetic order, or give one to a crystal that really has none.", "With a U, an order of the d orbitals can distort a crystal far more than it really does."], "caution": "Some of these results are doubtful; see the notes after them.", "values": {"neel_temperature_K": null, "mean_field_temperature_K": null, "curie_weiss_temperature_K": 58, "model_keeps_the_order": false, "magnon_bandwidth_meV": null, "mean_spins_with_what_they_induce_μB": {"V": 2.5}, "chief_couplings": [{"pair": "V–V", "distance_Å": 4.88, "neighbours": 1, "spins": "parallel", "J_meV": 21.7}, {"pair": "V–V", "distance_Å": 4.99, "neighbours": 2, "spins": "opposed", "J_meV": -2.6}, {"pair": "V–V", "distance_Å": 6.97, "neighbours": 2, "spins": "opposed", "J_meV": 1.0}, {"pair": "V–V", "distance_Å": 6.97, "neighbours": 4, "spins": "opposed", "J_meV": -0.7}, {"pair": "V–V", "distance_Å": 7.03, "neighbours": 2, "spins": "parallel", "J_meV": -5.1}, {"pair": "V–V", "distance_Å": 8.56, "neighbours": 2, "spins": "parallel", "J_meV": 4.7}]}, "structure": {"cell": {"a": 12.031, "b": 7.026, "c": 8.573, "beta": 90.64}, "sites": [["Li", "2a", 0, 0, 0], ["Tl", "2c", 0, 0, 0.5], ["Tl", "4i", 0.3319, 0, 0.8537], ["V", "4i", 0.3348, 0, 0.3319], ["Cl", "2d", 0, 0.5, 0.5], ["Cl", "4f", 0.25, 0.25, 0.5], ["Cl", "4i", 0.1701, 0, 0.1748], ["Cl", "8j", 0.0853, 0.2554, 0.8274]], "relaxed_in": "r²SCAN+U (U = 1 eV on V)", "starting_structure": "a calculated one from the Alexandria database"}, "ground_state": {"method": "r²SCAN+U", "program": "dft", "energy_above_hull_meV_per_atom": 27, "magnetic_order": "antiferromagnetic"}, "notes_on_the_results": {"notes": ["Those differ slightly, which adds to the error of any difference between the runs, and can by itself fail a check.", "They are fitted to E = −Σ J e·e over pairs of unit vectors, so a positive J favours parallel spins. There are 7 couplings, out to 8.6 Å, which take in those of longer bonds. Of the couplings, 1 is too small to tell from none, and taken as none. The fit misses the energies by 0.76 meV per spin, where those energies span 38 meV per spin. So large a misfit could hide weak couplings that matter, so the results are rough.", "All of one atom's couplings add up to: V +26.9 meV. In such a sum each counts as positive where it favours this order. In the model, parallel spins lie 6.0 meV per spin above this order, with the structure held.", "Cooled in UppASD, the model ends in another collinear order, 2.0 meV per spin below this order. That gain is 13.2% of the cooled state's energy. In that state the V–V pairs at 6.97 Å that are opposed in this order have a mean cosine of −0.33.", "In a classical Monte Carlo (UppASD) the cooled state orders at 45 K, against 120 K in mean field. Since that state isn't the collinear order that was calculated, neither of its temperatures is given as a value. The order's stiffness depends on distant couplings, which stand in for all longer ones, so the Monte Carlo's figure is rough.", "The remaining notes are on the crystal's structure and ground state.", "The crystal's relaxation began in space group P-3m1 with 15 atoms in the primitive cell, and didn't keep that symmetry.", "Against the structure on which the magnetic orders were first compared, the lowest one's relaxation strains the crystal by up to 1.3%.", "The ground state's band edges weren't searched for again with spin–orbit coupling, so its gap with that may be too wide."]}, "run_times": {"this_property": ["r²SCAN+U single point, 19 runs (spin-polarised): from 14 s (30 atoms, 24 k-points) to 83 s (60 atoms, 16 k-points) on 16 vCPUs, summing to 10 min.", "r²SCAN+U single point (60 atoms, 16 k-points, spin-polarised): 9.1 min on 16 vCPUs (AMD EPYC).", "UppASD, classical Heisenberg Monte Carlo temperature scan with the model's ground state (4 spins and 26 couplings per cell, supercells of some thousands of spins): 22 s on 16 vCPUs (AMD EPYC).", "Together these used 5.3 vCPU-hours."]}}